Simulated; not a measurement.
{"formula": "NaAgHfF6", "space_group": "P-31c", "property": "Bader charges", "method": {"name": "r²SCAN, with Bader's analysis of the density", "program": "our DFT code", "known_error": "In our tests on over 100 crystals, our DFT code's and VASP's mean charges of an element differed by 0.01 e in the median, and by about 0.3 e at most, in perchlorates, where our DFT code's match a calculation with all the electrons."}, "notes": ["A Bader charge is not an oxidation state: in a salt it's usually smaller, and in an alloy it also counts how the atoms share the space.", "Our own script averages the atoms' charges, and gives any maximum of the density on a bond between two like atoms of a non-metal or metalloid to those atoms.", "The values leave out spin–orbit coupling.", "The remaining notes are on the crystal's structure and ground state.", "r²SCAN puts Cu's and Ag's filled d levels too high, so such a compound's gap is typically 1 to 2 eV too narrow, and can close."], "structure": {"cell": {"a": 5.786, "c": 9.556}, "sites": [["Na", "2c", "1/3", "2/3", 0.25], ["Ag", "2b", 0, 0, 0], ["Hf", "2d", "2/3", "1/3", 0.25], ["F", "12i", 0.037, 0.3827, 0.6353]], "relaxed_in": "r²SCAN", "starting_structure": "a calculated one from the Alexandria database"}, "values": {"mean_charges_e": {"Na": 0.91, "Ag": 0.84, "Hf": 2.89, "F": -0.77}, "mean_basin_volumes_Å3": {"Na": 8.2, "Ag": 21.1, "Hf": 9.8, "F": 16.5}}, "ground_state": {"method": "r²SCAN", "program": "our DFT code", "energy_above_hull_meV_per_atom": 53, "magnetic_order": "none"}, "run_times": {"this_property": ["Our DFT code, r²SCAN single point with Bader charges (18 atoms, 196 k-points): 31 s on 4 vCPUs (Intel Xeon)."]}}